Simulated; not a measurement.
{"material": "amorphous Ba₀.₇Ti₀.₃O₁.₃ on 4H-SiC", "family": "amorphous insulators on GaN and silicon carbide", "design": {"channel": "4H-SiC", "host": "Ba", "guest": "Ti", "share": 0.3, "nitrogen": 0}, "what": "one cell of amorphous Ba₀.₇Ti₀.₃O₁.₃", "formula": "Ba28Ti12O52", "method": "Quenched from the melt with the learned potential PET-MAD, which also gave the vibrations, and relaxed with its cell in r²SCAN (our DFT code). The gap with vibrations is from one snapshot, so its difference from the gap at rest is noisy. A gap is at Γ. It passes over one filled level for every 20 anions, and up to as many empty ones that are spread over fewer than ten atoms. The optical permittivity is from r²SCAN in VASP.", "check_against_measurements": {"summary": "Barriers for holes were compared with 18 photoemission values from three groups, mostly of simple oxides on GaN. A change of insulator within one group's values was 0.63 eV off, against 1.03 eV for predicting no change, but among the metal oxides alone it was hardly better than predicting no change. Barriers for electrons failed the same check (1.6 eV off, no better than no change), and oxynitrides, the interface's own dipole and the other properties are unchecked.", "properties": {"barrier for holes": {"bar": "missed, with an error in a change of 0.63 eV, where 0.5 was allowed and predicting no change gives 1.03", "least_change_taken_as_resolved": "0.65 eV"}}, "failed": {"barrier for electrons": "an error in a change of 1.63 eV, against a bar of 0.50 and 1.60 for predicting no change"}}, "known_limit": "Against 12 measured cases on GaN and SiC, ten of this method's conduction edges were within about 0.8 eV, as often high as low. MgO's was about 3 eV too low, and that of an oxide of Al and Ti 1.5 eV too high. So a change in the barrier for electrons between insulators was no better than predicting none.", "caveats": ["By our own rule, a cell is partly crystallised if its cations' strongest Bragg peak is over half a perfect crystal's. Glassy ones have 0.15 to 0.4 of it, and some lie between.", "The hybrid's gaps of these glasses can miss those of real films by about 2 eV either way. Silica's is 9.9 eV against a measured 8.9 (Afanas'ev and Stesmans, 2000), and MgO's barriers on GaN are 2.3 eV for holes and 0.1 for electrons, against a measured 1.2 and 2.8 (Supardan and colleagues, 2019)."], "quench_ps": 14.4, "partly_crystallised": false, "density_g_cm3": 4.722, "optical_permittivity_zz": 3.441, "gap_ev": {"r2scan": 3.497, "hse06": 4.431, "dielectric_dependent_pbe0": 5.502, "dielectric_dependent_pbe0_with_vibrations": 5.284}, "cations": {"Ba": {"anions_around": 5.821, "median_bond_angstrom": 2.73}, "Ti": {"anions_around": 4.167, "median_bond_angstrom": 1.821}}, "largest_force_left_ev_angstrom": 0.04, "structure_from_learned_potential": {"lattice_angstrom": [[12.351, 0.0, 0.0], [0.0, 12.351, 0.0], [0.0, 0.0, 12.351]], "sites_fractional": [["Ba", 0.9844, 0.0812, 0.9231], ["O", 0.4112, 0.7873, 0.8891], ["O", 0.0695, 0.9776, 0.0694], ["Ba", 0.6893, 0.7694, 0.3227], ["Ti", 0.6422, 0.4196, 0.0742], ["O", 0.5501, 0.7199, 0.508], ["Ba", 0.5162, 0.1718, 0.9338], ["O", 0.4642, 0.5136, 0.8733], ["O", 0.0778, 0.246, 0.0168], ["O", 0.5373, 0.3786, 0.3916], ["Ti", 0.2305, 0.0823, 0.4055], ["Ba", 0.3213, 0.6413, 0.7752], ["Ti", 0.4626, 0.4683, 0.2991], ["O", 0.9348, 0.3466, 0.787], ["Ti", 0.5661, 0.8428, 0.5792], ["Ba", 0.2583, 0.9238, 0.9706], ["O", 0.6866, 0.5527, 0.7547], ["Ba", 0.1395, 0.3169, 0.8338], ["Ba", 0.808, 0.0772, 0.2399], ["O", 0.0349, 0.5754, 0.063], ["O", 0.9476, 0.5679, 0.7162], ["Ba", 0.1522, 0.5964, 0.5528], ["O", 0.5628, 0.3654, 0.7277], ["O", 0.2278, 0.9695, 0.315], ["O", 0.5004, 0.7908, 0.2304], ["O", 0.6861, 0.9033, 0.5096], ["O", 0.3941, 0.2326, 0.6346], ["Ba", 0.0579, 0.8626, 0.4405], ["Ba", 0.4954, 0.6742, 0.0597], ["Ba", 0.9685, 0.3674, 0.1521], ["Ba", 0.5598, 0.1121, 0.5016], ["Ti", 0.6048, 0.479, 0.85], ["O", 0.0829, 0.386, 0.6057], ["O", 0.6679, 0.3581, 0.9218], ["Ba", 0.3531, 0.4114, 0.0253], ["O", 0.3991, 0.5624, 0.3891], ["O", 0.2753, 0.605, 0.081], ["Ba", 0.1818, 0.5483, 0.261], ["Ba", 0.7629, 0.3928, 0.3636], ["Ba", 0.8008, 0.6884, 0.6279], ["O", 0.3464, 0.3928, 0.2489], ["O", 0.7706, 0.1076, 0.6039], ["O", 0.1467, 0.741, 0.9301], ["Ba", 0.5377, 0.9621, 0.1536], ["O", 0.5393, 0.3129, 0.0881], ["O", 0.616, 0.0871, 0.3043], ["O", 0.781, 0.0317, 0.9741], ["O", 0.3576, 0.4573, 0.6479], ["O", 0.8584, 0.7979, 0.9392], ["Ba", 0.0507, 0.8299, 0.7598], ["Ba", 0.7528, 0.2664, 0.7379], ["Ti", 0.5208, 0.8694, 0.8445], ["O", 0.5907, 0.8133, 0.7235], ["O", 0.7722, 0.6004, 0.4214], ["O", 0.654, 0.5497, 0.9851], ["O", 0.7643, 0.3988, 0.1434], ["O", 0.89, 0.0097, 0.4255], ["Ba", 0.1803, 0.1259, 0.1496], ["Ti", 0.8144, 0.9804, 0.5465], ["Ba", 0.3627, 0.7861, 0.3857], ["Ba", 0.2918, 0.3321, 0.4803], ["Ti", 0.9529, 0.4277, 0.6646], ["O", 0.9709, 0.6747, 0.5082], ["O", 0.2029, 0.7618, 0.6489], ["O", 0.4547, 0.9282, 0.5524], ["O", 0.3584, 0.2916, 0.8532], ["O", 0.761, 0.8771, 0.1414], ["O", 0.9096, 0.7467, 0.3004], ["O", 0.6085, 0.8638, 0.9664], ["O", 0.1612, 0.2025, 0.3516], ["O", 0.8944, 0.8899, 0.6267], ["Ba", 0.2987, 0.026, 0.6764], ["Ba", 0.9847, 0.208, 0.4765], ["Ba", 0.5507, 0.5194, 0.5593], ["Ti", 0.9149, 0.6264, 0.3827], ["O", 0.4637, 0.999, 0.8244], ["O", 0.1536, 0.0485, 0.5253], ["O", 0.1952, 0.5067, 0.8894], ["O", 0.8926, 0.2484, 0.3024], ["O", 0.1521, 0.003, 0.8219], ["O", 0.9777, 0.5057, 0.3252], ["Ba", 0.8581, 0.5732, 0.9112], ["Ba", 0.4578, 0.2057, 0.2445], ["O", 0.3859, 0.0917, 0.0785], ["Ba", 0.9867, 0.7975, 0.114], ["Ti", 0.7574, 0.8909, 0.996], ["Ti", 0.1586, 0.6081, 0.9891], ["Ti", 0.4153, 0.343, 0.7259], ["O", 0.5512, 0.5098, 0.1826], ["O", 0.1775, 0.7002, 0.3742], ["O", 0.3661, 0.1371, 0.4283], ["O", 0.8431, 0.3782, 0.5784]]}, "structure_after_r2scan": {"lattice_angstrom": [[12.183, 0.337, 0.576], [0.337, 11.743, 0.257], [0.576, 0.257, 12.952]], "sites_fractional": [["Ba", 0.9598, 0.1403, 0.9627], ["O", 0.4256, 0.7968, 0.9491], ["O", 0.0315, 0.0037, 0.0996], ["Ba", 0.6859, 0.8089, 0.3458], ["Ti", 0.654, 0.3625, 0.0606], ["O", 0.5467, 0.718, 0.5085], ["Ba", 0.5077, 0.156, 0.9281], ["O", 0.4696, 0.5174, 0.8968], ["O", 0.13, 0.2769, 0.0347], ["O", 0.5488, 0.334, 0.3913], ["Ti", 0.2197, 0.0934, 0.4212], ["Ba", 0.3309, 0.6571, 0.8001], ["Ti", 0.4797, 0.4326, 0.3004], ["O", 0.9459, 0.3495, 0.8052], ["Ti", 0.5422, 0.8328, 0.593], ["Ba", 0.24, 0.9493, 0.968], ["O", 0.7013, 0.5606, 0.7797], ["Ba", 0.1604, 0.3, 0.8316], ["Ba", 0.8058, 0.087, 0.2299], ["O", 0.0008, 0.5839, 0.0516], ["O", 0.9659, 0.5795, 0.7125], ["Ba", 0.1534, 0.6324, 0.5928], ["O", 0.5803, 0.3785, 0.7313], ["O", 0.242, 0.9817, 0.3283], ["O", 0.5333, 0.769, 0.2193], ["O", 0.6757, 0.8982, 0.5549], ["O", 0.4275, 0.2488, 0.6327], ["Ba", 0.0489, 0.8642, 0.4161], ["Ba", 0.4894, 0.6309, 0.0822], ["Ba", 0.9836, 0.3821, 0.1462], ["Ba", 0.5571, 0.1208, 0.4945], ["Ti", 0.6105, 0.4714, 0.859], ["O", 0.1122, 0.3885, 0.6228], ["O", 0.6622, 0.3217, 0.9154], ["Ba", 0.3247, 0.3824, 0.0334], ["O", 0.4278, 0.5456, 0.3823], ["O", 0.241, 0.5787, 0.1037], ["Ba", 0.192, 0.5405, 0.2969], ["Ba", 0.7519, 0.4038, 0.3114], ["Ba", 0.8057, 0.6773, 0.6242], ["O", 0.3577, 0.3781, 0.2556], ["O", 0.7761, 0.1243, 0.5746], ["O", 0.1414, 0.7577, 0.9566], ["Ba", 0.5525, 0.9399, 0.1183], ["O", 0.5423, 0.2663, 0.0922], ["O", 0.6045, 0.0301, 0.2947], ["O", 0.8379, 0.0414, 0.843], ["O", 0.3691, 0.4806, 0.6609], ["O", 0.8554, 0.8005, 0.9014], ["Ba", 0.0214, 0.8885, 0.7679], ["Ba", 0.7712, 0.2458, 0.7392], ["Ti", 0.5003, 0.8734, 0.8482], ["O", 0.5197, 0.7848, 0.7316], ["O", 0.7634, 0.5934, 0.4243], ["O", 0.6609, 0.5137, 0.9926], ["O", 0.7836, 0.3142, 0.1067], ["O", 0.8514, 0.9784, 0.4056], ["Ba", 0.1667, 0.1188, 0.1742], ["Ti", 0.8077, 0.9778, 0.5408], ["Ba", 0.3827, 0.7905, 0.3808], ["Ba", 0.2987, 0.3465, 0.5063], ["Ti", 0.9735, 0.4278, 0.6812], ["O", 0.9736, 0.6613, 0.4853], ["O", 0.2082, 0.8016, 0.6895], ["O", 0.4432, 0.9305, 0.5479], ["O", 0.3691, 0.2955, 0.8481], ["O", 0.7763, 0.9616, 0.0545], ["O", 0.9, 0.747, 0.2895], ["O", 0.6191, 0.9342, 0.9035], ["O", 0.161, 0.2202, 0.3583], ["O", 0.9067, 0.8868, 0.6039], ["Ba", 0.2739, 0.0107, 0.6682], ["Ba", 0.9673, 0.2341, 0.4708], ["Ba", 0.566, 0.5072, 0.5387], ["Ti", 0.9069, 0.6202, 0.376], ["O", 0.4113, 0.9925, 0.8226], ["O", 0.1207, 0.0523, 0.5261], ["O", 0.1945, 0.5156, 0.9023], ["O", 0.8919, 0.2478, 0.2996], ["O", 0.1234, 0.0632, 0.8378], ["O", 0.9757, 0.4967, 0.3138], ["Ba", 0.8636, 0.5676, 0.9025], ["Ba", 0.4367, 0.1619, 0.2488], ["O", 0.3724, 0.0764, 0.0808], ["Ba", 0.951, 0.8099, 0.0938], ["Ti", 0.7719, 0.9309, 0.9198], ["Ti", 0.1431, 0.6102, 0.0034], ["Ti", 0.4336, 0.355, 0.7267], ["O", 0.5873, 0.4591, 0.1924], ["O", 0.2045, 0.7023, 0.4058], ["O", 0.3482, 0.1405, 0.4613], ["O", 0.8695, 0.3874, 0.6025]]}, "run_times": ["r²SCAN and HSE06 on the channel's crystal in our DFT code (8 atoms): 8 s on 16 vCPUs (Intel Xeon).", "melt, quench and vibrations of the glass with PET-MAD, 6 runs (92 atoms): 1,592 to 2,067 s each on 4 vCPUs (AMD EPYC).", "r²SCAN relaxation of the glass in our DFT code, 6 runs (92 atoms): 388 to 968 s each on 16 vCPUs (Intel Xeon).", "levels of the glass in our DFT code, once with HSE06 and twice with dielectric-dependent PBE0, 6 runs (92 atoms): 387 to 538 s each on 16 vCPUs (Intel Xeon).", "melt and quench of the insulator on the channel with PET-MAD, 10 runs (272 atoms): 1,308 to 2,145 s each on 16 vCPUs (AMD EPYC).", "r²SCAN relaxation of the stack in our DFT code, 10 runs (368 atoms): 304 to 616 s each on 16 vCPUs (Intel Xeon)."]}